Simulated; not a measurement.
{"formula": "In3Al", "space_group": "P4/mmm", "property": "plasma frequency and Fermi velocity", "method": {"name": "r²SCAN", "program": "The DFT code and BoltzTraP2 26.3.1", "known_error": "In our tests on 28 metals, its plasma frequencies missed the measured ones by 13% in the median and were mostly too high, most of all in the magnets Fe and FeSn, at 1.7 and 2.6 times the measured."}, "notes": ["BoltzTraP2 interpolated the bands from 1280 irreducible k-points. The sums over the Fermi surface are at 300 K, without spin–orbit coupling. The plasma frequency is Drude's, unscreened. All electrons are taken to have one mean free path λ, which isn't calculated. Correlations that make electrons heavier are left out."], "values": {"plasma_frequency_eV": 9.94, "rms_fermi_velocity_1e5_m_per_s": 14.7, "resistivity_times_mean_free_path_1e-16_ohm_m2": 7.62, "lowest_plasma_frequency_eV": 9.93, "highest_plasma_frequency_eV": 9.95, "resistivity_times_mean_free_path_along_best_axis_1e-16_ohm_m2": 7.61, "resistivity_times_mean_free_path_along_worst_axis_1e-16_ohm_m2": 7.62}, "structure": {"cell": {"a": 3.152, "c": 9.607}, "sites": [["In", "1a", 0, 0, 0], ["In", "2h", 0.5, 0.5, 0.2753], ["Al", "1b", 0, 0, 0.5]], "relaxed_in": "r²SCAN", "starting_structure": "a calculated one from the Alexandria database"}, "ground_state": {"method": "r²SCAN", "program": "dft", "energy_above_hull_meV_per_atom": 122, "magnetic_order": "none"}, "notes_on_the_results": {"notes": ["The plasma frequency is 9.93 eV in the ab plane and 9.95 along c, with a root mean square of 9.94. On their own k-mesh, these sums have 0.42 states per eV and atom at the Fermi level.", "The resistivity times λ is 7.62 × 10⁻¹⁶ Ω m² in the ab plane and 7.61 along c, with a harmonic mean of 7.62."]}, "run_times": {"this_property": ["r²SCAN single point with band energies, 6 runs (4 atoms, 486 k-points): from 12 s (bands at 84 k-points) to 26 s (bands at 320 k-points) on 4 vCPUs (Intel Xeon), summing to 2.1 min.", "r²SCAN single point with band energies (4 atoms, 486 k-points, bands at 1,280 k-points): 12 s on 16 vCPUs (Intel Xeon).", "BoltzTraP2, band interpolation and Boltzmann transport, 4 runs (4 atoms, 6 bands): from 11 s (84 irreducible k-points) to 19 s (1,280 irreducible k-points) on 4 vCPUs (AMD EPYC), summing to 53 s.", "Together these used 15 vCPU-minutes."]}}